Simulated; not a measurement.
{"formula": "W18O49", "space_group": "P2/m", "property": "relaxed structure and formation energy", "method": {"name": "r²SCAN+U (U = 3 eV on W)", "program": "dft", "known_error": "On oxides and halides with a U in our tests, it missed measured formation enthalpies by 0.03 eV per atom and volumes by 1% on average. Its competing phases and elements may have used any of our builds. Put on one zero, their energies agreed within 0.13 meV per atom in nine of ten, but about one magnetic run in fifty ended in another state."}, "notes": ["A learned potential took the relaxation's first steps, and DFT finished it. No distortion of lower symmetry was looked for, except any that an order of spins or orbitals brings, so the crystal may be unstable against one.", "The values with spin–orbit coupling rest on a further run, with no atom moved and the spins started along c. All the others leave it out.", "The hull is built from a list of measured and predicted phases of these elements, in the same method. Most of those were relaxed by a learned potential and then loosely by DFT, which in a few left the potential's cell as it was.", "The energies of the metals with a U, and of O₂, F₂ and Cl₂, each have a shift that is fitted to measured formation enthalpies.", "The states at the Fermi level are averaged over about 0.1 eV.", "A label such as W1 counts that element's sites, in the structure's order.", "The formation energy is relative to W's fitted energy and O₂'s fitted energy.", "Our list of phases has no other structure of this formula, so none was compared.", "The formation energy isn't corrected for spin–orbit coupling.", "The magnetic orders were compared without spin–orbit coupling, which is strong on W, and can change which is lowest.", "r²SCAN+U can choose the wrong magnetic order, or give one to a crystal that really has none.", "A U can give moments to a compound with one d electron that really has none, as it does the metal SrVO₃, and VO₂, whose ions really pair."], "caution": "Some of these results are doubtful; see the notes after them.", "structure": {"cell": {"a": 14.059, "b": 3.788, "c": 17.76, "beta": 110.2}, "sites": [["W", "2m", 0.0264, 0, 0.7762], ["W", "2m", 0.0777, 0, 0.5779], ["W", "2m", 0.1238, 0, 0.0871], ["W", "2m", 0.1973, 0, 0.4144], ["W", "2m", 0.2514, 0, 0.7585], ["W", "2m", 0.2842, 0, 0.9533], ["W", "2m", 0.3506, 0, 0.2782], ["W", "2m", 0.3706, 0, 0.6273], ["W", "2m", 0.4971, 0, 0.8588], ["O", "1a", 0, 0, 0], ["O", "2m", 0.0319, 0, 0.1483], ["O", "2m", 0.0801, 0, 0.4643], ["O", "2m", 0.0867, 0, 0.313], ["O", "2m", 0.1029, 0, 0.697], ["O", "2m", 0.1775, 0, 0.8422], ["O", "2m", 0.2057, 0, 0.0158], ["O", "2m", 0.2302, 0, 0.6391], ["O", "2m", 0.2293, 0, 0.1863], ["O", "2m", 0.2853, 0, 0.3592], ["O", "2m", 0.3022, 0, 0.5184], ["O", "2m", 0.3587, 0, 0.8709], ["O", "2m", 0.3873, 0, 0.7456], ["O", "2m", 0.4119, 0, 0.0345], ["O", "2m", 0.415, 0, 0.1932], ["O", "2m", 0.4941, 0, 0.3547], ["O", "2n", 0.0351, 0.5, 0.7778], ["O", "2n", 0.0775, 0.5, 0.5788], ["O", "2n", 0.1256, 0.5, 0.0861], ["O", "2n", 0.191, 0.5, 0.4188], ["O", "2n", 0.2512, 0.5, 0.7595], ["O", "2n", 0.2841, 0.5, 0.9488], ["O", "2n", 0.3538, 0.5, 0.2803], ["O", "2n", 0.3678, 0.5, 0.63], ["O", "2n", 0.4894, 0.5, 0.8614]], "relaxed_in": "r²SCAN+U (U = 3 eV on W)", "before_relaxation": {"source": "a measured one from the Crystallography Open Database", "space_group": "P2/m", "cell": {"a": 14.028, "b": 3.783, "c": 17.704, "beta": 110.59}, "sites": [["W", "2m", 0.0244, 0, 0.7758], ["W", "2m", 0.0712, 0, 0.5731], ["W", "2m", 0.1241, 0, 0.086], ["W", "2m", 0.1999, 0, 0.4138], ["W", "2m", 0.2464, 0, 0.7561], ["W", "2m", 0.2847, 0, 0.9527], ["W", "2m", 0.3514, 0, 0.2786], ["W", "2m", 0.3681, 0, 0.6275], ["W", "2m", 0.4947, 0, 0.8584], ["O", "1a", 0, 0, 0], ["O", "2m", 0.034, 0, 0.149], ["O", "2m", 0.085, 0, 0.464], ["O", "2m", 0.09, 0, 0.312], ["O", "2m", 0.098, 0, 0.695], ["O", "2m", 0.175, 0, 0.84], ["O", "2m", 0.204, 0, 0.014], ["O", "2m", 0.226, 0, 0.636], ["O", "2m", 0.233, 0, 0.189], ["O", "2m", 0.288, 0, 0.357], ["O", "2m", 0.306, 0, 0.517], ["O", "2m", 0.355, 0, 0.871], ["O", "2m", 0.384, 0, 0.743], ["O", "2m", 0.414, 0, 0.035], ["O", "2m", 0.419, 0, 0.194], ["O", "2m", 0.494, 0, 0.353], ["O", "2n", 0.03, 0.5, 0.776], ["O", "2n", 0.073, 0.5, 0.577], ["O", "2n", 0.125, 0.5, 0.087], ["O", "2n", 0.196, 0.5, 0.419], ["O", "2n", 0.245, 0.5, 0.756], ["O", "2n", 0.284, 0.5, 0.949], ["O", "2n", 0.359, 0.5, 0.28], ["O", "2n", 0.362, 0.5, 0.63], ["O", "2n", 0.487, 0.5, 0.862]]}}, "values": {"formation_energy_eV_per_atom": -2.165, "energy_above_hull_meV_per_atom": 8, "band_gap_eV": 0.0, "states_at_fermi_level_per_eV_per_atom": 0.09, "unenhanced_sommerfeld_coefficient_mJ_per_K2_per_mol_of_atoms": 0.22, "density_g_per_cm3": 7.66, "volume_Å3_per_atom": 13.25, "magnetic_order": "antiferromagnetic", "kind_of_order_is_decided_in_this_method": true, "net_moment_μB_per_formula_unit": 0.0, "band_gap_with_spin_orbit_eV": 0.0, "states_at_fermi_level_with_spin_orbit_per_eV_per_atom": 0.1, "dimensions_of_bonding": 3, "is_polar": false, "nearest_neighbours_Å": {"W–O": 1.78}, "neighbours": {"W1, W3, W4, W6, W8 and W9": "6 O at 1.78 to 2.12 Å [WO₆ octahedron, uneven bonds, angles 71 to 109°]", "W2": "6 O at 1.89 to 2.08 Å [WO₆ octahedron, angles 71 to 99°]", "W5": "7 O at 1.89 to 2.09 Å [WO₇ pentagonal bipyramid]", "W7": "6 O at 1.89 to 2.01 Å [WO₆ octahedron, angles 82 to 97°]", "O1, O2, O4, O7, O9, O10, O11, O14, O17, O18, O19, O20, O21, O22, O23, O24 and O25": "2 W at 1.80 to 1.99 Å (156 to 180° apart)", "O3": "3 W (1 at 2.03, 1 at 2.08 and 1 at 2.12 Å)", "O5, O8 and O13": "3 W at 1.99 to 2.07 Å", "O6 and O12": "3 W at 2.02 to 2.09 Å", "O15": "2 W at 1.78 and 2.01 Å (164° apart)", "O16": "2 W at 1.82 and 2.01 Å (150° apart)"}, "shortest_distances_of_other_pairs_Å": {"W–W": 2.87}, "lowest_mixture_of_other_formulas": [{"formula": "W17O47", "space_group": "P2/m", "share_of_atoms": 0.955, "formation_energy_eV_per_atom": -2.182, "structure_is_from": "the Materials Project"}, {"formula": "WO2", "space_group": "P4_2/mnm", "share_of_atoms": 0.045, "formation_energy_eV_per_atom": -1.988, "structure_is_from": "the Materials Project"}], "energy_above_that_mixture_meV_per_atom": 8}, "measured": ["Measured at an unlisted temperature: a = 14.028 Å, b = 3.783 Å, c = 17.704 Å and β = 110.59° (Lamire et al., Revue de Chimie Minerale 24, 369, 1987; COD 1001678). The relaxed volume is 0.9% larger. In the measured cell, the relaxed fractional coordinates put every atom within 0.10 Å of its measured place.", "Measured: density 7.78 g/cm³ (γ-tungsten oxide (WO2.72), monoclinic, X-ray).", "Measured: density 7.7 g/cm³ (single crystal, whiskers).", "Measured: formation enthalpy -13800 kJ/mol, or -2.13 eV/atom (monoclinic).", "Measured: formation enthalpy -13800 kJ/mol (monoclinic).", "Measured: volume 13.13 Å³/atom (diffraction).", "Measured: volume 13.16 Å³/atom (diffraction)."], "notes_on_the_results": {"notes": ["Through its 6 to 7 O, each W shares edges with 0 to 5 W, and corners with 2 to 7 W.", "The relaxed crystal is itself among the listed phases, one from the Materials Project, and the Materials Project or the COD lists a sample in its space group.", "Against the structure on which the magnetic orders were first compared, the lowest one's relaxation shifts atoms by up to 0.12 Å.", "Occupations of the d shells' natural orbitals, out of 1 for each spin, with U = 3 eV on W: W1, majority 0.39, 0.38, 0.37, 0.36 × 2 and minority 0.38 × 2, 0.36 × 2, 0.30; W2, majority 0.91, 0.49, 0.37, 0.36, 0.32 and minority 0.35, 0.31, 0.25, 0.23, 0.22; W3, majority 0.44, 0.43, 0.38 × 2, 0.35 and minority 0.38, 0.37, 0.35, 0.32, 0.27; W4, majority 0.47, 0.43, 0.39, 0.37, 0.36 and minority 0.37, 0.36, 0.35, 0.29, 0.26. Other sites are left out.", "The electrons with a U may settle in several states, and this is the lowest that a search found in this cell.", "Its Fermi level lies about 1.1 eV above a gap of about 0.5 eV, with 8 electrons between them for every 67 atoms.", "A U works against bonds between atoms of Mo or W, and favours moments in their place. In our tests the U stretched the Mo–Mo pairs of four halides 0.6 to 0.7 Å beyond their measured lengths, which r²SCAN alone missed by 0.2 to 0.3. It stretched two other crystals' by 0.2, and left several as they were. In this crystal, atoms of Mo or W have moments, and their polyhedra share edges or faces. Not all such neighbours really bond. But if these do, their moments, their couplings and the gap may be false, and a form with shorter bonds may be more stable. An oxide may also seem much more stable than it is: of 36 with such moments, the U lowered the energy above the hull in 28, and by over 100 meV per atom in 11.", "The crystal comes out as a metal with its U, which suits insulators: a U favours moments, and an order of charges or orbitals that would open a gap can be missed."]}, "run_times": {"relaxation_and_ground_state": ["The learned potential PET-MAD, first guess at the structure, which DFT may not use (67 atoms): 27 s on 4 vCPUs (AMD EPYC).", "r²SCAN+U single point, 30 runs: from 14 s (67 atoms, 24 k-points, light settings) to 5.0 min (67 atoms, 120 k-points, spin-polarised) on 16 vCPUs, summing to 48 min.", "r²SCAN+U search for the lowest filling of the orbitals, 2 runs (67 atoms, 4 k-points, spin-polarised, light settings): 48 s to 6.1 min each on 16 vCPUs (AMD EPYC).", "r²SCAN+U relaxation, 8 runs: from 91 s (67 atoms, 54 k-points, 7 steps) to 12 min (67 atoms, 54 k-points, spin-polarised, 12 steps) on 16 vCPUs (AMD EPYC), summing to 56 min.", "r²SCAN+U relaxation, 3 runs (spin-polarised): from 9.4 min (67 atoms, 120 k-points, 9 steps) to 38 min (67 atoms, 120 k-points, 23 steps) on 32 vCPUs (AMD EPYC), summing to 68 min.", "r²SCAN+U single point, 3 runs (67 atoms, 24 k-points, spin-polarised, light settings): 9.9 to 17 min each on 16 vCPUs (AMD EPYC), summing to 43 min.", "r²SCAN+U single point (67 atoms, 120 k-points, spin-polarised): 11 min on 32 vCPUs (AMD EPYC).", "r²SCAN+U single point with band energies (67 atoms, 120 k-points, bands at 94 k-points, spin-polarised): 8.1 min on 16 vCPUs (AMD EPYC).", "r²SCAN+U single point with density of states (67 atoms, 30 k-points, 240-point k-mesh for the density of states, spin-polarised): 3.5 min on 16 vCPUs (AMD EPYC).", "r²SCAN+U+SOC single point with density of states (67 atoms, 30 k-points, 240-point k-mesh for the density of states): 16 min on 16 vCPUs (Intel Xeon).", "Together these used 90 vCPU-hours."]}}